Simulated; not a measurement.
{"formula": "SrCa2O3", "space_group": "P-3m1", "property": "quasiparticle band gap", "method": {"name": "G₀W₀ from r²SCAN, without phonons or spin–orbit coupling, but for the values that name the coupling", "program": "our DFT code", "known_error": "In our tests on 25 oxides such as SnO₂, CaO and LaAlO₃, G₀W₀ from r²SCAN missed 12 measured band gaps by 0.4 eV on average, either way, and lay 0.3 above 13 edges of absorption."}, "notes": ["For the gap with spin–orbit coupling, each band edge is moved as the coupling moves it in r²SCAN.", "Excitons absorb light below this gap: by some tens of meV in a covalent semiconductor, by up to several tenths of an eV in an oxide, and by 1 to 4 eV where molecular ions or separate groups, such as NO₂⁻ or VO₄³⁻, hold them.", "Our DFT code gives the quasiparticle levels, and our own scripts extrapolate them in plane waves and k-points and interpolate them onto a denser mesh of k-points."], "structure": {"cell": {"a": 3.474, "c": 8.536}, "sites": [["Sr", "1a", 0, 0, 0], ["Ca", "2d", "1/3", "2/3", 0.3401], ["O", "1b", 0, 0, 0.5], ["O", "2d", "1/3", "2/3", 0.8198]], "relaxed_in": "r²SCAN", "starting_structure": "a calculated one from the Open Quantum Materials Database"}, "values": {"band_gap_eV": 6.01, "gap_type": "indirect", "valence_top_at": "Γ", "conduction_bottom_at": "M", "least_direct_gap_eV": 6.34, "least_direct_gap_at": "M", "numerical_error_eV": 0.1, "quasiparticle_weight_at_valence_top": 0.77, "quasiparticle_weight_at_conduction_bottom": 0.85, "gap_between_the_same_states_in_r²SCAN_eV": 3.95, "gap_between_the_same_states_with_bare_exchange_eV": 13.8, "band_gap_with_spin_orbit_eV": 6.0, "least_direct_gap_with_spin_orbit_eV": 6.32}, "ground_state": {"method": "r²SCAN", "program": "our DFT code", "energy_above_hull_meV_per_atom": 25, "band_gap_eV": 3.95, "magnetic_order": "none"}, "repeats": [{"of": "G₀W₀", "report": ["VASP repeated G₀W₀ from r²SCAN on the ground state's structure, with its own PAW files, on 32 k-points. VASP also repeated the runs that extrapolate the basis, up to a cutoff of 165 eV in the screening, on a coarse mesh. The corrections for finer meshes and higher cutoffs are our DFT code's.", "Band gap by G₀W₀: 6.08 eV with VASP's runs in place of those of our DFT code, against 6.01 from our DFT code alone. The least direct gap is 6.42 eV, against 6.34.", "G₀W₀ was repeated only on a coarser k-mesh and with the smaller bases, with no estimate of the repeat's own error. The corrections for finer meshes and for the largest basis are our DFT code's in both results, and are unchecked."]}, {"of": "G₀W₀ with spin–orbit coupling", "report": ["VASP repeated G₀W₀ from r²SCAN on the ground state's structure, with its own PAW files, on 32 k-points. VASP also repeated the runs that extrapolate the basis, up to a cutoff of 165 eV in the screening, on a coarse mesh. The corrections for finer meshes and higher cutoffs are our DFT code's. So is the effect of spin–orbit coupling.", "Band gap in G₀W₀, with spin–orbit coupling: 6.07 eV with VASP's runs in place of those of our DFT code, against 6.00 from our DFT code alone. The least direct gap is 6.40 eV, against 6.32.", "G₀W₀ was repeated only on a coarser k-mesh and with the smaller bases, with no estimate of the repeat's own error. The corrections for finer meshes and for the largest basis are our DFT code's in both results, and are unchecked."]}], "notes_on_the_results": {"notes": ["On 72 k-points, with the screening and the empty bands cut off at 100 eV, G₀W₀'s gap is an unconverged 5.47 eV. Extrapolating the mesh, from 32 and 72 points, changes that by +0.02 eV. Extrapolating the basis, by runs with harder PAW files and cutoffs of up to 260 eV on a coarser mesh, and by a remainder that is fitted to higher cutoffs in small cells, changes it by +0.52 eV. The numerical error is about ±0.10 eV, mostly from the basis.", "Spin–orbit coupling changes r²SCAN's gap by under 0.02 eV."]}, "run_times": {"this_property": ["Our DFT code, G₀W₀@r²SCAN quasiparticle energies with their ground state, 6 runs (6 atoms): from 6 s (32 k-points, 227 bands, 100 eV screening cutoff) to 16 s (16 k-points, 873 bands, 260 eV screening cutoff) on 4 vCPUs (AMD EPYC), summing to 54 s.", "Our DFT code, r²SCAN single point with band energies (6 atoms, 144 k-points, bands at 10 k-points): 4 s on 4 vCPUs (Intel Xeon Platinum 8488C).", "Our DFT code, r²SCAN+SOC single point with band energies (6 atoms, 144 k-points, with a search for the band edges over many further k-points): 14 s on 4 vCPUs (Intel Xeon 6975P-C).", "Together these used 4.8 vCPU-minutes."]}}